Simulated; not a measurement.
{"formula": "Ag2CdP2S6", "space_group": "C2/c", "property": "phonon spectrum", "method": {"name": "harmonic phonons by finite displacements in r²SCAN+rVV10", "program": "The DFT code for the forces and phonopy 4.13 for the interpolation, with our own scripts for the force constants and sums", "known_error": "In our tests of r²SCAN on insulators without moments, the highest optical frequency at Γ, without any longitudinal shift, was typically 1.3% from the measured one (91 crystals) and the entropy at 298 K 1.2% (62), with nine in ten within about 6 and 4%, but one soft polar mode was 30% too low."}, "notes": ["The force constants are from frozen waves at 6 distinct wavevectors, on a superlattice that is at least 12 Å across.", "The LO–TO splitting is from Born charges and ε∞ found by perturbation theory with r²SCAN.", "The optical frequencies at Γ are without the shift of the longitudinal modes.", "The sums over the modes are given whether or not the crystal survives to each temperature, and leave out anharmonicity and thermal expansion.", "An instability between the calculated wavevectors could be missed, as could a weak one to a uniform strain.", "The Debye temperature is that of a Debye spectrum with the same mean frequency, and can lie far from the usual one, which rests on the sound waves.", "The dispersion's lines are in the reciprocal axes of the conventional cell, and run from Γ up to the wave that doubles the primitive cell. A point with * is interpolated, which is least sure for the lowest branches, and can make a real mode imaginary. At ζ = 0 the longitudinal modes have their shift for that direction.", "Wavevectors q are in the reciprocal axes of the conventional cell. After ≡ comes the shortest equivalent one.", "The remaining notes are on the crystal's structure and ground state.", "r²SCAN+rVV10 puts Cu's and Ag's filled d levels too high, so such a compound's gap is typically 0.6 to 1.1 eV too narrow, and can close."], "caution": "Some of these results are doubtful; see the notes after them.", "values": {"has_imaginary_modes": false, "highest_frequency_cm-1": 580, "optical_frequencies_at_gamma_cm-1": [22, 23, 24, 25, 45, 47, 48, 50, 58, 60, 63, 69, 70, 76, 76, 106, 119, 124, 124, 125, 126, 151, 153, 154, 159, 178, 179, 183, 185, 192, 203, 204, 206, 210, 211, 224, 225, 238, 244, 285, 289, 290, 290, 292, 295, 301, 303, 304, 305, 360, 360, 443, 450, 538, 538, 544, 544, 545, 546, 548, 549, 551, 553], "highest_longitudinal_frequency_at_gamma_cm-1": 580, "frequencies_at_zone_boundary_cm-1": {"q = (0, 0, 1/2)": [14, 14, 17, 17, 24, 24, 46, 46, 48, 48, 50, 50, 59, 59, 69, 69, 76, 76, 113, 113, 125, 125, 126, 126, 153, 153, 156, 156, 178, 178, 184, 184, 197, 197, 206, 206, 210, 210, 224, 224, 241, 241, 287, 287, 290, 290, 296, 296, 302, 302, 305, 305, 360, 360, 449, 449, 538, 538, 544, 544, 546, 546, 549, 549, 552, 552], "q = (1/2, 1/2, 0)": [21, 24, 47, 49, 53, 53, 56, 56, 58, 59, 61, 62, 64, 66, 66, 69, 86, 88, 95, 97, 134, 135, 141, 142, 160, 162, 178, 181, 191, 191, 192, 193, 205, 206, 214, 215, 220, 221, 223, 225, 237, 239, 270, 270, 280, 280, 288, 289, 292, 292, 296, 296, 356, 357, 438, 438, 536, 537, 550, 553, 558, 560, 561, 562, 577, 578], "q = (1, 0, 0) ≡ (0, 1, 0)": [21, 24, 43, 49, 52, 54, 55, 57, 58, 58, 62, 63, 64, 66, 67, 68, 81, 88, 94, 100, 134, 134, 137, 148, 163, 163, 176, 179, 190, 194, 196, 196, 199, 206, 216, 217, 217, 218, 223, 227, 238, 241, 267, 270, 281, 284, 284, 285, 293, 294, 294, 295, 356, 358, 436, 436, 536, 537, 550, 559, 559, 561, 563, 564, 567, 578], "q = (1/2, 1/2, 1/2)": [22, 24, 45, 49, 52, 53, 55, 58, 58, 59, 60, 63, 63, 65, 66, 71, 84, 90, 93, 98, 134, 134, 140, 145, 156, 165, 177, 181, 190, 191, 192, 194, 200, 209, 214, 214, 220, 220, 224, 225, 236, 239, 268, 272, 280, 281, 288, 289, 292, 292, 296, 296, 355, 358, 437, 438, 536, 538, 549, 554, 556, 561, 562, 564, 573, 580], "q = (1, 0, 1/2) ≡ (0, 1, 1/2)": [23, 23, 47, 47, 54, 54, 57, 57, 58, 58, 62, 62, 66, 66, 67, 67, 88, 88, 92, 92, 133, 133, 142, 142, 164, 164, 177, 177, 193, 193, 195, 195, 203, 203, 216, 216, 218, 218, 225, 225, 239, 239, 269, 269, 282, 282, 285, 285, 294, 294, 295, 295, 357, 357, 436, 436, 537, 537, 553, 553, 561, 561, 563, 563, 574, 574]}, "dispersion_cm-1": {"(ζ, 0, 0)": {"ζ = 0": [0, 0, 0, 22, 23, 24, 25, 46, 47, 48, 50, 58, 60, 63, 70, 73, 76, 76, 107, 119, 124, 125, 126, 129, 151, 154, 154, 159, 179, 183, 185, 186, 192, 203, 204, 205, 210, 211, 224, 225, 238, 244, 287, 289, 290, 291, 292, 295, 301, 303, 304, 305, 360, 360, 443, 450, 538, 538, 544, 544, 545, 546, 549, 551, 553, 579], "ζ = 1/2*": [21, 25, 45, 47, 52, 52, 55, 57, 58, 58, 60, 62, 63, 65, 76, 77, 79, 82, 98, 99, 131, 133, 144, 145, 152, 154, 176, 180, 190, 191, 196, 197, 203, 207, 213, 215, 220, 221, 224, 225, 238, 239, 269, 271, 281, 282, 288, 288, 292, 293, 296, 296, 354, 359, 437, 439, 537, 537, 549, 554, 559, 559, 562, 564, 574, 578], "ζ = 1": [21, 24, 43, 49, 52, 54, 55, 57, 58, 58, 62, 63, 64, 66, 67, 68, 81, 88, 94, 100, 134, 134, 137, 148, 163, 163, 176, 179, 190, 194, 196, 196, 199, 206, 216, 217, 217, 218, 223, 227, 238, 241, 267, 270, 281, 284, 284, 285, 293, 294, 294, 295, 356, 358, 436, 436, 536, 537, 550, 559, 559, 561, 563, 564, 567, 578]}, "(0, ζ, 0)": {"ζ = 0": [0, 0, 0, 22, 23, 24, 25, 45, 47, 48, 50, 58, 60, 63, 69, 70, 76, 79, 106, 119, 124, 125, 126, 130, 151, 153, 154, 159, 177, 179, 185, 189, 193, 203, 204, 205, 210, 214, 224, 225, 238, 244, 285, 289, 290, 290, 294, 295, 302, 303, 304, 305, 360, 360, 443, 450, 538, 540, 544, 544, 545, 548, 549, 550, 553, 576], "ζ = 1/2*": [16, 23, 30, 40, 44, 50, 52, 54, 58, 59, 59, 64, 65, 66, 67, 73, 76, 78, 98, 111, 127, 129, 130, 136, 157, 159, 162, 167, 186, 187, 187, 191, 196, 206, 208, 212, 212, 214, 226, 227, 238, 243, 276, 280, 286, 288, 289, 289, 298, 299, 300, 300, 358, 359, 439, 442, 538, 538, 547, 553, 554, 555, 557, 557, 560, 577], "ζ = 1": [21, 24, 43, 49, 52, 54, 55, 57, 58, 58, 62, 63, 64, 66, 67, 68, 81, 88, 94, 100, 134, 134, 137, 148, 163, 163, 176, 179, 190, 194, 196, 196, 199, 206, 216, 217, 217, 218, 223, 227, 238, 241, 267, 270, 281, 284, 284, 285, 293, 294, 294, 295, 356, 358, 436, 436, 536, 537, 550, 559, 559, 561, 563, 564, 567, 578]}, "(0, 0, ζ)": {"ζ = 0": [0, 0, 0, 22, 23, 25, 35, 46, 47, 48, 50, 58, 60, 63, 69, 70, 76, 76, 110, 119, 124, 124, 125, 126, 151, 153, 154, 159, 177, 179, 183, 185, 192, 203, 204, 205, 210, 211, 224, 225, 238, 244, 286, 289, 290, 292, 295, 297, 301, 303, 305, 305, 360, 360, 449, 450, 538, 538, 544, 544, 545, 546, 548, 549, 551, 553], "ζ = 1/4*": [7, 9, 18, 20, 22, 24, 38, 46, 47, 48, 49, 58, 59, 60, 69, 70, 76, 76, 111, 117, 124, 125, 125, 126, 151, 154, 154, 158, 178, 179, 184, 185, 194, 200, 205, 206, 210, 211, 224, 225, 239, 243, 286, 288, 290, 291, 296, 297, 301, 303, 305, 305, 360, 360, 449, 449, 538, 538, 544, 544, 545, 546, 548, 549, 551, 552], "ζ = 1/2": [14, 14, 17, 17, 24, 24, 46, 46, 48, 48, 50, 50, 59, 59, 69, 69, 76, 76, 113, 113, 125, 125, 126, 126, 153, 153, 156, 156, 178, 178, 184, 184, 197, 197, 206, 206, 210, 210, 224, 224, 241, 241, 287, 287, 290, 290, 296, 296, 302, 302, 305, 305, 360, 360, 449, 449, 538, 538, 544, 544, 546, 546, 549, 549, 552, 552]}}, "density_of_states": {"bin_width_cm-1": 40, "percent_of_modes": [4, 21, 5, 9, 10, 14, 3, 13, 3, 0, 2, 1, 0, 10, 5]}, "mean_frequency_cm-1": 233, "mean_frequency_by_element_cm-1": {"Ag": 76, "Cd": 89, "P": 397, "S": 254}, "debye_temperature_of_the_mean_frequency_K": 447, "widest_gap_cm-1": 86, "branch_groups": [{"branches": 40, "range_cm-1": [0, 228], "kinetic_energy_percent": {"S": 48, "Ag": 29, "Cd": 14}}, {"branches": 2, "range_cm-1": [236, 244], "kinetic_energy_percent": {"S": 90}}, {"branches": 10, "range_cm-1": [266, 305], "kinetic_energy_percent": {"S": 84, "P": 11}}, {"branches": 2, "range_cm-1": [354, 361], "kinetic_energy_percent": {"S": 75, "P": 25}}, {"branches": 2, "range_cm-1": [436, 450], "kinetic_energy_percent": {"S": 76, "P": 24}}, {"branches": 10, "range_cm-1": [536, 580], "kinetic_energy_percent": {"P": 64, "S": 36}}], "zero_point_energy_meV_per_atom": 43.3, "vibrational_free_energy_meV_per_atom": {"50 K": 42, "100 K": 38, "200 K": 19, "298 K": -9, "600 K": -136, "1000 K": -362}, "vibrational_entropy_J_per_K_mol_atoms": {"50 K": 5.3, "100 K": 12.2, "200 K": 23.5, "298 K": 31.7, "600 K": 47.8, "1000 K": 60.2}, "isochoric_heat_capacity_J_per_K_mol_atoms": {"50 K": 7.2, "100 K": 13.1, "200 K": 19.2, "298 K": 21.7, "600 K": 24.0, "1000 K": 24.6}, "isochoric_specific_heat_at_298_K_J_per_g_K": 0.411, "mean_on_site_force_constant_N_per_m": {"Ag": 60, "Cd": 74, "P": 350, "S": 155}, "rms_displacement_along_one_axis_at_298_K_Å": {"Ag": 0.196, "Cd": 0.133, "P": 0.103, "S": 0.119}, "rms_displacement_along_one_axis_at_0_K_Å": {"Ag": 0.056, "Cd": 0.047, "P": 0.047, "S": 0.055}, "rms_displacement_by_axis_at_298_K_Å": {"Ag": {"a": 0.132, "b": 0.134, "c": 0.28}, "Cd": {"a": 0.13, "b": 0.12, "c": 0.145}, "P": {"a": 0.092, "b": 0.093, "c": 0.12}, "S": {"a": 0.108, "b": 0.11, "c": 0.138}}}, "structure": {"cell": {"a": 6.409, "b": 11.092, "c": 13.393, "beta": 98.34}, "sites": [["Ag", "8f", 0.0422, 0.0831, 0.3644], ["Cd", "4e", 0, 0.4209, 0.25], ["P", "8f", 0.0309, 0.2492, 0.8357], ["S", "8f", 0.068, 0.4106, 0.6161], ["S", "8f", 0.1373, 0.1108, 0.6152], ["S", "8f", 0.1539, 0.2729, 0.122]], "relaxed_in": "r²SCAN+rVV10", "starting_structure": "a calculated one from the Materials Cloud three-dimensional crystals database, as copied in the data set Massive Atomic Diversity"}, "ground_state": {"method": "r²SCAN+rVV10", "program": "dft", "energy_above_hull_meV_per_atom": 0, "magnetic_order": "none"}, "notes_on_the_results": {"notes": ["The zone's boundary is listed only where a wave doubles the cell. The softest mode there has 40% of its kinetic energy on Ag, 31% on S and 19% on Cd.", "The displacements are rough, since they rest on long waves that slide layers, chains or molecules past one another."]}, "run_times": {"this_property": ["r²SCAN+rVV10 single point, 152 runs: from 12 s (22 atoms, 64 k-points) to 2.0 min (44 atoms, 32 k-points) on 16 vCPUs, summing to 2.5 h.", "r²SCAN DFPT permittivity and Born charges with their ground state (22 atoms, 45 k-points, further k-points of its own for the field's response): 2.4 min on 16 vCPUs (Intel Xeon).", "phonopy, phonon spectrum and thermal properties from given force constants (22 atoms): 7 s on 4 vCPUs (AMD EPYC).", "phonopy, phonon density of states from given force constants (22 atoms): 3 s on 4 vCPUs (AMD EPYC).", "phonopy, phonon dispersion from given force constants (22 atoms): 1 s on 4 vCPUs (AMD EPYC).", "Together these used 40 vCPU-hours."]}}